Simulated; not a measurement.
{"formula": "Y3IrSn2", "space_group": "Pnma", "property": "Mössbauer parameters", "of": {"nucleus": "193Ir"}, "method": {"name": "r²SCAN", "program": "dft", "known_error": "These runs use the DFT code's usual PAW data, as the ground state did."}, "notes": ["The hyperfine field rests on the calculated magnetic order, leaves out its orbital and dipolar parts, which can be as large, and isn't given as a value. It has hardly been tested at this nucleus, and may be several times off.", "Spin–orbit coupling is left out, which can move the gradients at and beside Ir and Sn. In our tests it moved some heavy elements' by next to nothing, and Bi's in Bi₂Se₃ by over half.", "The gradients are those of the magnetic state, whose order, uneven filling of the orbitals or slight distortion can give a site a gradient or an asymmetry that the structure's symmetry forbids."], "caution": "The crystal's structure or ground state is in some doubt; see the notes after the results.", "structure": {"cell": {"a": 12.303, "b": 4.379, "c": 11.67}, "sites": [["Y", "4c", 0.0545, 0.25, 0.1315], ["Y", "4c", 0.2408, 0.25, 0.7929], ["Y", "4c", 0.3812, 0.25, 0.0458], ["Ir", "4c", 0.126, 0.25, 0.3708], ["Sn", "4c", 0.0024, 0.25, 0.6921], ["Sn", "4c", 0.3121, 0.25, 0.4997]], "relaxed_in": "r²SCAN", "starting_structure": "a calculated one from the Alexandria database"}, "values": {"sites": {"Ir": {"isomer_shift_mm_per_s": 0.93, "quadrupole_splitting_mm_per_s": 6.3, "Vzz_1e21_V_per_m2": 40.8, "asymmetry": 0.06, "Vzz_axis": "at 82° to its shortest bond (to Sn)", "contact_hyperfine_field_T": null}}}, "ground_state": {"method": "r²SCAN", "program": "dft", "energy_above_hull_meV_per_atom": 2, "magnetic_order": "ferromagnetic", "kind_of_order_is_decided_in_this_method": false}, "notes_on_the_results": {"notes": ["The parameters are for atoms at rest. Velocities are for the γ ray of 73 keV. The splitting has the sign of eQVzz, for the ground level's tabulated quadrupole moment Q of +751 mb (Stone, IAEA, INDC(NDS)-0833, 2021).", "At Ir the calculation gives a contact hyperfine field of +0.6 T, counted as positive along the crystal's net spin moment.", "By Löwdin's projections in the DFT code, Ir's d orbitals hold 8.16 electrons, and dxy + dx²−y² − (dxz + dyz)/2 − dz² is −0.05, with z along the axis of Vzz. These counts move charge from anions to cations, so they compare only between sites with like neighbours, and to about 0.03 electron. A positive imbalance makes Vzz more positive, but uneven p orbitals, which aren't counted, often outweigh it.", "The isomer shift is against Ir metal, from the density at the nucleus by a straight line that is fitted to the measured shifts of 7 sites. So few sites make the known error itself unsure, and five of them are complex ions, which we calculated in salts of our own choice.", "The remaining notes are on the crystal's structure and ground state.", "DFT often gives a metal weak moments that the real one lacks, so this one's may not be real."]}, "run_times": {"this_property": ["r²SCAN single point with electric field gradients (24 atoms, 320 k-points, spin-polarised): 2.7 min on 16 vCPUs (Intel Xeon).", "r²SCAN single point with electric field gradients on a coarser k-mesh as a check (24 atoms, 144 k-points, spin-polarised): 1.8 min on 16 vCPUs (Intel Xeon).", "r²SCAN single point (24 atoms, 144 k-points, spin-polarised): 2.0 min on 16 vCPUs (AMD EPYC).", "Together these used 1.7 vCPU-hours."]}}